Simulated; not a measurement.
{"material": "amorphous SiO₂/largely crystalline HfO₂ with an oxide layer of 75% Sr and 25% Ca", "family": "dipole layers between amorphous silica and largely crystalline hafnia", "design": {"dopant": "Sr", "codopant": "Ca", "share": 25}, "added_cations_1e14_per_cm2": {"Ca": 1.81, "Sr": 5.44}, "method": "Learned potentials made this structure. NEP89 quenched the two films, and PET-MAD relaxed them, and then, with every mass set to 25 u, melted the middle of the stack at 5000 K, held it at 3200 K for 4.5 ps, cooled it to 1400 K in 9 ps and then to 100 K, and relaxed it. r²SCAN at 500 eV (PAW, Γ point, dipole correction) then relaxed it for up to 12 steps, towards 0.12 eV/Å. Atoms tagged 0 stayed where the potentials put them, and those tagged 2 moved as one body. The undoped stacks' and crystalline oxides' values were calculated beforehand in the DFT code, with the same PAW files. A threshold shift is the vacuum step of a blank, which is the same stack with a layer of HfO₂, less this stack's.", "check_against_measurements": "This method missed its check: for six elements, differences between mean shifts were 0.32 V off, where 0.25 was allowed and predicting no change gives 0.44. That supports a large change's direction, and not its size. The other quantities are unchecked. No measured shift was compared for Ca. Measured with Sr alone, in other stacks: the most negative of five caps of unknown dose (Kirsch et al., Applied Physics Letters, 2008), whose shifts were 0.25 to 0.6 V in size (Sivasubramani et al., VLSI Symposium 2007).", "limits": "There is no silicon channel, gate metal or fixed charge, and the layer was put at the interface by hand. The potentials have no explicit long-range electrostatics. PET-MAD's energies favour large dipoles more than r²SCAN's do, so it probably exaggerates differences between layers. The slab's free faces can set its gap. The melt's height is fixed by an assumed volume for each oxide, which the added thickness mostly repeats.", "note": "This is one small glass. Its step scatters from glass to glass by 0.6 to 1.2 V, depending on the layer, so only the mean of many is a prediction. A state's shares are as the DFT code divides it among the atoms, and another division would give other shares.", "zero_of_the_shifts": "The blank only adds HfO₂ to HfO₂, which should shift nothing, yet its vacuum step lies 0.26 ± 0.05 V from that of the stack with no layer, for an unknown cause. So the zero of these shifts is unsure by about that much, and those from the blank were mostly more negative than the measured ones.", "threshold_shift_of_all_cells_V": {"mean": -1.085, "standard_error": 0.088, "cells": 127, "mean_from_the_stack_with_no_layer": -0.816}, "r2SCAN": {"vacuum_step_hafnia_less_silica_eV": 0.291, "slab_gap_eV": 3.314, "highest_filled_state_shares": {"O": 0.95, "Si": 0.0, "Hf": 0.05, "Sr": 0.0, "Ca": 0.0}, "lowest_empty_state_shares": {"O": 0.67, "Si": 0.19, "Hf": 0.0, "Sr": 0.08, "Ca": 0.06}, "threshold_shift_V": -1.908, "largest_force_left_eV_per_angstrom": 0.066, "dopants": {"Ca": {"effective_coordination_number": 3.9, "oxygen_bond_angstrom": 2.298, "share_of_its_oxygens_on_Si": 0.56, "share_of_its_oxygens_on_Hf": 0.56}, "Sr": {"effective_coordination_number": 4.5, "oxygen_bond_angstrom": 2.451, "share_of_its_oxygens_on_Si": 0.6, "share_of_its_oxygens_on_Hf": 0.6}}, "Si_O_Si_bridges": 41, "oxygens_on_one_Si": 14, "O_O_bonds": 0}, "structure_from_the_learned_potentials": {"cell_angstrom": [10.5, 10.5, 29.0], "elements": "O O O O Si O Si O O O O O Si O O Si Si Si O Si Si O O O Si O Si O O Si O O O Si O O O O O Si Si O O Si O O O O O Si Si O O O O O O Si Si O Si O O O Si Si O O Si O O Si O O Hf Hf O O O O O O O O O Hf Hf O Hf O Hf Hf Hf Hf O O Hf O Hf O O O O O O O O Hf Hf O Hf Hf Hf O O O Hf O O O O O O Hf O Hf O O O O O O Hf Hf O O O Hf O O O O Hf Hf O O Sr O O Sr O O Sr Ca O Sr Sr Ca O Sr", "tags": "1011000011011110101110010000111011011111000100010111010000001110010100101121121211222112121112222122121112122222112222212112111112122121111222121111111111111111", "positions_angstrom": [[3.494, 8.072, 10.351], [8.443, 6.073, 7.805], [5.173, 0.295, 17.933], [2.411, 9.879, 11.897], [9.724, 2.888, 8.286], [2.887, 0.908, 7.991], [4.263, 3.494, 6.959], [10.034, 6.24, 5.795], [5.479, 6.414, 10.132], [1.61, 7.151, 11.914], [4.219, 4.968, 6.292], [7.993, 5.807, 10.479], [3.08, 1.99, 9.282], [4.102, 8.163, 16.209], [0.512, 4.795, 11.009], [7.697, 0.242, 5.816], [0.369, 3.163, 10.639], [8.454, 5.959, 6.172], [7.443, 3.825, 8.982], [1.674, 3.032, 13.174], [4.973, 6.793, 16.26], [3.634, 6.554, 8.153], [2.22, 6.694, 5.989], [9.711, 2.222, 9.853], [1.938, 1.7, 6.904], [7.77, 4.581, 5.582], [6.352, 8.117, 6.076], [4.83, 7.526, 5.931], [2.782, 1.852, 12.891], [3.482, 0.644, 12.028], [6.915, 4.515, 14.379], [3.028, 2.708, 6.203], [8.929, 8.811, 9.011], [8.426, 5.062, 9.081], [8.655, 2.882, 7.099], [2.254, 4.56, 12.836], [6.362, 6.407, 12.498], [1.136, 3.107, 14.673], [1.812, 2.642, 10.045], [6.482, 5.468, 11.123], [7.491, 9.409, 8.459], [9.236, 10.458, 5.372], [0.541, 7.594, 7.89], [8.117, 0.427, 16.218], [6.641, 9.567, 5.344], [3.904, 3.24, 8.551], [10.012, 4.357, 8.921], [6.721, 10.016, 9.739], [6.643, 8.289, 7.658], [3.927, 6.587, 9.722], [7.035, 6.069, 14.011], [7.812, 0.29, 17.875], [7.672, 0.173, 7.45], [9.208, 1.668, 16.219], [0.144, 10.117, 7.657], [0.609, 8.67, 5.489], [5.844, 3.1, 6.788], [0.024, 8.908, 8.738], [0.727, 7.261, 6.29], [7.322, 1.73, 5.264], [1.827, 5.529, 11.581], [6.048, 3.975, 11.336], [3.012, 5.5, 10.48], [1.306, 0.767, 5.732], [0.179, 10.134, 6.027], [2.078, 8.517, 11.084], [0.671, 2.4, 7.705], [6.099, 6.953, 15.081], [3.73, 6.478, 6.556], [7.495, 7.1, 5.53], [3.912, 1.25, 10.494], [7.357, 3.101, 6.17], [5.101, 5.395, 20.093], [2.464, 0.096, 17.839], [7.475, 7.108, 23.308], [1.291, 3.55, 19.651], [8.844, 9.475, 16.099], [8.622, 1.859, 23.736], [3.665, 1.848, 16.185], [8.949, 3.61, 21.923], [6.873, 0.863, 15.33], [10.314, 8.837, 20.094], [3.372, 5.355, 23.733], [0.975, 3.606, 21.73], [0.936, 8.858, 23.688], [1.292, 0.021, 19.645], [9.098, 5.259, 18.187], [8.624, 8.857, 23.736], [6.522, 3.592, 19.623], [6.223, 3.611, 21.723], [2.377, 8.614, 17.254], [3.809, 1.745, 18.213], [1.25, 7.061, 19.611], [7.475, 3.609, 23.309], [3.378, 8.862, 23.732], [6.182, 8.86, 23.677], [4.814, 8.861, 22.203], [7.584, 5.349, 19.737], [10.066, 8.859, 22.214], [3.377, 1.859, 23.732], [8.556, 6.502, 13.949], [3.694, 3.609, 21.915], [10.497, 3.472, 18.093], [2.459, 6.594, 17.836], [2.336, 8.75, 19.507], [3.698, 7.109, 21.923], [0.37, 7.888, 17.8], [4.814, 1.861, 22.202], [7.478, 0.107, 23.309], [0.933, 1.86, 23.691], [10.066, 1.86, 22.215], [2.228, 3.607, 23.313], [6.286, 0.075, 19.558], [2.392, 5.324, 19.979], [8.947, 7.112, 21.918], [6.177, 5.36, 23.68], [2.228, 7.109, 23.314], [6.224, 7.107, 21.721], [0.976, 7.112, 21.729], [7.898, 3.614, 17.877], [3.697, 0.111, 21.916], [2.623, 3.664, 18.042], [10.028, 5.418, 16.366], [2.232, 0.108, 23.314], [1.552, 9.145, 15.589], [6.566, 7.182, 19.576], [5.141, 3.543, 18.147], [10.333, 1.923, 20.134], [5.058, 1.816, 20.072], [0.93, 5.363, 23.681], [4.134, 5.39, 16.176], [8.62, 5.361, 23.732], [4.811, 5.358, 22.205], [3.882, 5.238, 18.502], [6.182, 1.862, 23.676], [5.222, 8.807, 20.077], [10.32, 5.455, 19.848], [9.149, 8.975, 18.306], [7.651, 8.951, 19.668], [8.95, 0.109, 21.923], [0.976, 0.108, 21.734], [6.225, 0.108, 21.723], [9.126, 1.945, 18.463], [10.062, 5.362, 22.208], [5.473, 6.69, 17.844], [0.374, 2.652, 12.217], [5.601, 3.236, 15.791], [4.782, 0.052, 12.718], [0.899, 8.969, 10.078], [9.155, 3.807, 14.788], [10.376, 0.229, 18.212], [2.35, 1.785, 19.749], [1.134, 0.972, 15.991], [6.405, 2.262, 10.025], [7.608, 1.872, 19.816], [5.911, 8.753, 11.5], [4.756, 10.352, 15.352], [1.715, 4.704, 16.284], [8.249, 7.128, 18.021], [10.08, 7.64, 15.291]]}, "structure_after_r2SCAN": {"cell_angstrom": [10.5, 10.5, 29.0], "elements": "O O O O Si O Si O O O O O Si O O Si Si Si O Si Si O O O Si O Si O O Si O O O Si O O O O O Si Si O O Si O O O O O Si Si O O O O O O Si Si O Si O O O Si Si O O Si O O Si O O Hf Hf O O O O O O O O O Hf Hf O Hf O Hf Hf Hf Hf O O Hf O Hf O O O O O O O O Hf Hf O Hf Hf Hf O O O Hf O O O O O O Hf O Hf O O O O O O Hf Hf O O O Hf O O O O Hf Hf O O Sr O O Sr O O Sr Ca O Sr Sr Ca O Sr", "tags": "1011000011011110101110010000111011011111000100010111010000001110010100101121121211222112121112222122121112122222112222212112111112122121111222121111111111111111", "positions_angstrom": [[3.53, 8.046, 10.317], [8.443, 6.073, 7.805], [5.707, 0.176, 17.722], [2.51, 9.858, 11.842], [9.724, 2.888, 8.286], [2.887, 0.908, 7.991], [4.263, 3.494, 6.959], [10.034, 6.24, 5.795], [5.504, 6.362, 10.132], [1.654, 7.116, 11.872], [4.219, 4.968, 6.292], [8.007, 5.78, 10.45], [3.134, 1.962, 9.276], [4.523, 8.052, 16.044], [0.558, 4.71, 11.008], [7.697, 0.242, 5.816], [0.446, 3.072, 10.688], [8.454, 5.959, 6.172], [7.487, 3.772, 8.988], [1.881, 2.975, 13.122], [5.418, 6.709, 16.119], [3.634, 6.554, 8.153], [2.22, 6.694, 5.989], [9.769, 2.21, 9.863], [1.938, 1.7, 6.904], [7.77, 4.581, 5.582], [6.352, 8.117, 6.076], [4.83, 7.526, 5.931], [2.986, 1.816, 12.788], [3.64, 0.572, 11.955], [7.512, 4.588, 14.226], [3.028, 2.708, 6.203], [8.93, 8.811, 9.003], [8.45, 5.035, 9.071], [8.655, 2.882, 7.099], [2.364, 4.529, 12.766], [6.452, 6.322, 12.477], [1.477, 3.014, 14.65], [1.873, 2.576, 10.058], [6.515, 5.407, 11.112], [7.491, 9.409, 8.459], [9.236, 10.458, 5.372], [0.541, 7.594, 7.89], [8.614, 0.255, 16.045], [6.641, 9.567, 5.344], [3.904, 3.24, 8.551], [10.012, 4.357, 8.921], [6.745, 10.021, 9.741], [6.643, 8.289, 7.658], [3.961, 6.568, 9.716], [7.446, 6.144, 13.848], [8.319, 0.151, 17.698], [7.672, 0.173, 7.45], [9.743, 1.45, 16.068], [0.144, 10.117, 7.657], [0.609, 8.67, 5.489], [5.844, 3.1, 6.788], [0.024, 8.908, 8.738], [0.727, 7.261, 6.29], [7.322, 1.73, 5.264], [1.869, 5.491, 11.535], [6.073, 3.913, 11.318], [3.027, 5.466, 10.414], [1.306, 0.767, 5.732], [0.179, 10.134, 6.027], [2.128, 8.494, 11.054], [0.671, 2.4, 7.705], [6.569, 6.956, 14.999], [3.73, 6.478, 6.556], [7.495, 7.1, 5.53], [4.023, 1.201, 10.42], [7.357, 3.101, 6.17], [5.633, 5.226, 19.886], [2.997, -0.051, 17.613], [8.023, 6.968, 23.104], [1.818, 3.409, 19.45], [9.299, 9.293, 15.933], [9.17, 1.718, 23.531], [4.174, 1.733, 15.967], [9.497, 3.469, 21.718], [7.414, 0.738, 15.112], [10.845, 8.689, 19.889], [3.92, 5.214, 23.529], [1.523, 3.465, 21.526], [1.484, 8.717, 23.484], [1.827, -0.114, 19.448], [9.583, 5.151, 18.013], [9.172, 8.716, 23.532], [7.034, 3.451, 19.402], [6.771, 3.47, 21.519], [2.789, 8.461, 17.047], [4.34, 1.622, 18.012], [1.767, 6.911, 19.425], [8.023, 3.468, 23.105], [3.926, 8.721, 23.528], [6.73, 8.719, 23.473], [5.362, 8.72, 21.998], [8.109, 5.196, 19.536], [10.614, 8.718, 22.009], [3.925, 1.718, 23.527], [8.793, 6.894, 13.527], [4.242, 3.468, 21.71], [11.025, 3.362, 17.862], [2.934, 6.434, 17.642], [2.836, 8.605, 19.275], [4.246, 6.968, 21.718], [0.834, 7.696, 17.597], [5.362, 1.72, 21.998], [8.026, -0.034, 23.105], [1.481, 1.719, 23.486], [10.614, 1.719, 22.01], [2.776, 3.466, 23.108], [6.816, -0.06, 19.36], [2.926, 5.179, 19.797], [9.495, 6.971, 21.713], [6.726, 5.219, 23.476], [2.776, 6.968, 23.109], [6.772, 6.966, 21.517], [1.525, 6.971, 21.524], [8.435, 3.481, 17.645], [4.246, -0.029, 21.711], [3.145, 3.525, 17.847], [10.41, 5.329, 16.132], [2.78, -0.033, 23.11], [1.983, 9.006, 15.37], [7.086, 7.062, 19.389], [5.672, 3.42, 17.886], [10.878, 1.793, 19.915], [5.591, 1.702, 19.846], [1.478, 5.222, 23.477], [4.613, 5.299, 15.962], [9.168, 5.221, 23.528], [5.359, 5.217, 22.0], [4.392, 5.097, 18.315], [6.73, 1.721, 23.472], [5.748, 8.675, 19.856], [10.85, 5.31, 19.642], [9.658, 8.828, 18.128], [8.18, 8.833, 19.505], [9.498, -0.032, 21.719], [1.524, -0.033, 21.529], [6.773, -0.033, 21.519], [9.653, 1.808, 18.27], [10.61, 5.221, 22.004], [5.935, 6.579, 17.679], [0.518, 2.564, 12.256], [5.952, 3.243, 15.467], [4.962, -0.021, 12.598], [0.925, 8.963, 10.066], [9.514, 3.518, 14.863], [10.905, 0.073, 18.021], [2.89, 1.644, 19.538], [1.657, 0.833, 15.812], [6.463, 2.177, 10.064], [8.146, 1.749, 19.614], [6.194, 8.661, 11.569], [5.273, 10.229, 15.278], [2.089, 4.614, 16.199], [8.705, 7.003, 17.866], [10.506, 7.517, 15.004]]}, "run_times": ["melt and quench of 2 cells with the learned potential PET-MAD, 64 runs (160 atoms): 2,532 to 5,174 s each on 4 vCPUs (AMD EPYC, Intel Xeon).", "r²SCAN relaxation, 127 runs (160 atoms): 103 to 1,049 s each on 16 vCPUs (AMD EPYC, Intel Xeon).", "HSE06 single point, 4 runs (160 atoms): 415 to 643 s each on 16 vCPUs (AMD EPYC)."]}